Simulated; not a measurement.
{"material": "amorphous Hf₀.₉Si₀.₁O₁.₄₅N₀.₃₆ on SiGe", "family": "amorphous insulators on silicon, germanium and other cubic channels", "design": {"channel": "SiGe", "host": "Hf", "guest": "Si", "share": 0.1, "nitrogen": 0.2}, "what": "one periodic stack of amorphous Hf₀.₉Si₀.₁O₁.₄₅N₀.₃₆ and SiGe(001), with two interfaces", "formula": "Hf38Ge44N18O73Si48", "method": "A stack is periodic, with two abrupt interfaces on SiGe(001), and has no native oxide, interlayer, hydrogen or fixed charge. The insulator has just enough extra anions to take the electrons of the faces' cut bonds. The channel is an unstrained, ordered cell of eight atoms, and not a random alloy. The insulator was melted and quenched between the faces by the learned potential PET-MAD, with every mass set to 25 u, under restraints that keep the channel whole, its back bonds free of anions, the anions apart and the film unpolarised. Then r²SCAN relaxed it for up to about eight steps at one k-point, with the channel's inner planes held, and lined up the two sides by the potentials at their atoms. The insulator's edges are medians over 6 cells of the glass alone, which PET-MAD quenched and r²SCAN relaxed. They are from PBE0 with 1/ε∞ of exact exchange, in one snapshot of PET-MAD's zero-point and 300 K vibrations. The channel's edges are HSE06's at r²SCAN's lattice, with the valence edge raised as spin–orbit coupling raises r²SCAN's. The code is our DFT code, but for the channel's lattice and spin–orbit shift and the glass's ε∞, which are VASP's.", "check_against_measurements": {"summary": "This method failed its check, against internal photoemission from one group on 12 channels and photoemission from seven groups on silicon. Between channels, a change in the insulator's conduction edge over the channel's valence edge was 0.68 eV off (root mean square), where 0.5 was allowed and predicting no change gives 0.70. A change of insulator was 0.69 eV off for electrons, against 0.64, and 0.87 for holes, against 0.92. Without silica, both were about twice as far off as predicting no change. Against internal photoemission, the conduction edges of insulators other than silica lay 0.5 eV too low on silicon, on average, and 0.5 eV too high on germanium. Barriers for holes were 0.7 eV too high on average, and Al₂O₃'s and HfO₂'s on silicon 0.9 to 2.3 eV too high. Nine of the alloy channels weren't compared, SiGe among them. The channel's gap, which the barrier for electrons subtracts, is unchecked, as are the density, the permittivity and the bonds.", "properties": {}}, "caveats": ["The potential feels no long-range field, and it sets where the ions near the interface end up, and so the interface's dipole. Melting eight pairs again in r²SCAN moved their mean barriers by up to 0.7 eV, and the standard errors leave that out.", "A stack has a gap if r²SCAN gives it over 0.3 eV at its one k-point. The others are averaged in, and the mean is unsound if they are the majority.", "By our own rule, a cell is partly crystallised if its cations' strongest Bragg peak is over half a perfect crystal's. Glassy ones have 0.15 to 0.4 of it, and some lie between.", "The hybrid's gaps of these glasses can miss those of real films by about 2 eV either way. Silica's is 9.9 eV against a measured 8.9 (Afanas'ev and Stesmans, 2000)."], "this_stack": {"electron_barrier_ev": 1.505, "hole_barrier_ev": 2.554, "r2scan_gap_at_one_k_point_ev": 0.404}, "mean_of_all_stacks": {"electron_barrier_ev": 1.6, "hole_barrier_ev": 2.46, "percent_with_a_gap": 90.0}, "partly_crystallised": false, "strongest_bragg_peak_of_the_cations": 0.298, "mean_atom_of_the_channel_faces": {"bonds_to_insulator_anions": 1.875, "bonds_to_insulator_cations": 0.062, "bonds_along_the_face": 0.0, "share_with_under_four_bonds": 0.125}, "largest_force_left_ev_angstrom": 0.086, "quench_ps": 13.8, "structure_from_learned_potential": {"lattice_angstrom": [[11.106, 0.0, 0.0], [0.0, 11.106, 0.0], [0.0, 0.0, 31.325]], "sites_fractional": [["Si", 0.0015, 0.0017, 0.4527], ["Ge", 0.2909, 0.3021, 0.4462], ["Si", 0.0156, 0.5212, 0.4427], ["Ge", 0.2127, 0.7139, 0.4345], ["Si", 0.5175, 0.0205, 0.4424], ["Ge", 0.7306, 0.2312, 0.4457], ["Si", 0.5056, 0.5005, 0.448], ["Ge", 0.708, 0.7045, 0.4449], ["Si", 0.1267, 0.3831, 0.4007], ["Ge", 0.3792, 0.1347, 0.401], ["Si", 0.1055, 0.8757, 0.4012], ["Ge", 0.3829, 0.6171, 0.3992], ["Si", 0.6194, 0.3765, 0.4008], ["Ge", 0.8854, 0.1247, 0.4031], ["Si", 0.6169, 0.8692, 0.4017], ["Ge", 0.8688, 0.6167, 0.3986], ["Si", 0.007, 0.2505, 0.357], ["Ge", 0.2431, 0.0023, 0.3582], ["Si", 0.9944, 0.7464, 0.3552], ["Ge", 0.247, 0.5007, 0.3539], ["Si", 0.503, 0.2511, 0.3548], ["Ge", 0.7494, 0.998, 0.3579], ["Si", 0.5011, 0.7494, 0.3552], ["Ge", 0.7444, 0.4945, 0.3542], ["Si", 0.1223, 0.125, 0.3102], ["Ge", 0.3778, 0.375, 0.3102], ["Si", 0.1223, 0.625, 0.3102], ["Ge", 0.3778, 0.875, 0.3102], ["Si", 0.6223, 0.125, 0.3102], ["Ge", 0.8778, 0.375, 0.3102], ["Si", 0.6223, 0.625, 0.3102], ["Ge", 0.8778, 0.875, 0.3102], ["Si", 0.0027, 0.0, 0.2659], ["Ge", 0.2472, 0.25, 0.2659], ["Si", 0.0027, 0.5, 0.2659], ["Ge", 0.2472, 0.75, 0.2659], ["Si", 0.5027, 0.0, 0.2659], ["Ge", 0.7472, 0.25, 0.2659], ["Si", 0.5027, 0.5, 0.2659], ["Ge", 0.7472, 0.75, 0.2659], ["Si", 0.1223, 0.375, 0.2216], ["Ge", 0.3778, 0.125, 0.2216], ["Si", 0.1223, 0.875, 0.2216], ["Ge", 0.3778, 0.625, 0.2216], ["Si", 0.6223, 0.375, 0.2216], ["Ge", 0.8778, 0.125, 0.2216], ["Si", 0.6223, 0.875, 0.2216], ["Ge", 0.8778, 0.625, 0.2216], ["Si", 0.0027, 0.25, 0.1773], ["Ge", 0.2472, 0.0, 0.1773], ["Si", 0.0027, 0.75, 0.1773], ["Ge", 0.2472, 0.5, 0.1773], ["Si", 0.5027, 0.25, 0.1773], ["Ge", 0.7472, 0.0, 0.1773], ["Si", 0.5027, 0.75, 0.1773], ["Ge", 0.7472, 0.5, 0.1773], ["Si", 0.1223, 0.125, 0.133], ["Ge", 0.3778, 0.375, 0.133], ["Si", 0.1223, 0.625, 0.133], ["Ge", 0.3778, 0.875, 0.133], ["Si", 0.6223, 0.125, 0.133], ["Ge", 0.8778, 0.375, 0.133], ["Si", 0.6223, 0.625, 0.133], ["Ge", 0.8778, 0.875, 0.133], ["Si", 0.0029, 1.0, 0.087], ["Ge", 0.251, 0.2482, 0.0877], ["Si", 0.0003, 0.501, 0.088], ["Ge", 0.25, 0.7498, 0.0879], ["Si", 0.4988, 0.0001, 0.0893], ["Ge", 0.7507, 0.2477, 0.0869], ["Si", 0.5031, 0.4969, 0.0882], ["Ge", 0.75, 0.748, 0.0888], ["Si", 0.1226, 0.3753, 0.0456], ["Ge", 0.3806, 0.1225, 0.0422], ["Si", 0.127, 0.8757, 0.043], ["Ge", 0.3809, 0.6222, 0.0447], ["Si", 0.6181, 0.3683, 0.0428], ["Ge", 0.8812, 0.1249, 0.0406], ["Si", 0.6157, 0.8688, 0.0483], ["Ge", 0.8826, 0.6296, 0.0414], ["Si", 0.0237, 0.2433, 0.9992], ["Ge", 0.2296, 0.0237, 0.9959], ["Si", 0.0337, 0.7322, 0.9982], ["Ge", 0.2355, 0.514, 0.0], ["Si", 0.5254, 0.2187, 0.9974], ["Ge", 0.726, 0.0025, 0.0035], ["Si", 0.5138, 0.7355, 0.0015], ["Ge", 0.7176, 0.5264, 0.0037], ["N", 0.2494, 0.2703, 0.5025], ["O", 0.4537, 0.2551, 0.8325], ["Si", 0.379, 0.3264, 0.5247], ["Hf", 0.173, 0.4154, 0.6007], ["O", 0.7638, 0.4193, 0.7241], ["O", 0.1809, 0.2305, 0.5911], ["O", 0.7704, 0.9241, 0.7512], ["O", 0.5177, 0.1921, 0.7131], ["Hf", 0.383, 0.8627, 0.9084], ["O", 0.3055, 0.0975, 0.7702], ["O", 0.9305, 0.6044, 0.7405], ["O", 0.5378, 0.8411, 0.5506], ["Hf", 0.1351, 0.3708, 0.8509], ["O", 0.8397, 0.4685, 0.817], ["Hf", 0.8354, 0.8735, 0.8103], ["O", 0.1228, 0.0557, 0.4741], ["N", 0.8577, 0.946, 0.5786], ["O", 0.2916, 0.4582, 0.9508], ["O", 0.3469, 0.7004, 0.5325], ["O", 0.9779, 0.3286, 0.9596], ["O", 0.7477, 0.9141, 0.9578], ["O", 0.8431, 0.1889, 0.5959], ["O", 0.2754, 0.0244, 0.5583], ["O", 0.0599, 0.7667, 0.551], ["O", 0.4256, 0.9989, 0.87], ["Hf", 0.2396, 0.6296, 0.6701], ["N", 0.5936, 0.7634, 0.6425], ["Hf", 0.6692, 0.8851, 0.593], ["O", 0.8924, 0.074, 0.8009], ["O", 0.7919, 0.7005, 0.8063], ["O", 0.0033, 0.8525, 0.7894], ["Hf", 0.9585, 0.5883, 0.6776], ["O", 0.0766, 0.6516, 0.8206], ["N", 0.6068, 0.6276, 0.9777], ["O", 0.0458, 0.4348, 0.5623], ["O", 0.9309, 0.7814, 0.8694], ["N", 0.4644, 0.0084, 0.6157], ["O", 0.7548, 0.5797, 0.8868], ["Hf", 0.2762, 0.0944, 0.6209], ["Hf", 0.9181, 0.6003, 0.8535], ["N", 0.9229, 0.9326, 0.6865], ["Hf", 0.3418, 0.1946, 0.7141], ["O", 0.8522, 0.1774, 0.6895], ["O", 0.718, 0.9948, 0.6457], ["Hf", 0.9045, 0.0558, 0.7358], ["N", 0.2481, 0.2238, 0.8827], ["O", 0.2047, 0.8606, 0.7454], ["N", 0.0148, 0.4756, 0.8876], ["Hf", 0.7353, 0.5806, 0.6066], ["O", 0.7858, 0.9646, 0.864], ["Hf", 0.5423, 0.6303, 0.6812], ["O", 0.3012, 0.4526, 0.8547], ["O", 0.4337, 0.8131, 0.9687], ["Hf", 0.5178, 0.6696, 0.5344], ["O", 0.1342, 0.3747, 0.7886], ["Hf", 0.1235, 0.9098, 0.6808], ["O", 0.4633, 0.2159, 0.5421], ["O", 0.804, 0.3337, 0.9035], ["Hf", 0.9037, 0.0487, 0.6331], ["Hf", 0.9021, 0.3725, 0.5316], ["O", 0.4459, 0.9802, 0.485], ["O", 0.8249, 0.6937, 0.6554], ["Hf", 0.5655, 0.104, 0.6608], ["O", 0.088, 0.0533, 0.7382], ["Hf", 0.8448, 0.143, 0.8588], ["O", 0.9117, 0.9704, 0.4944], ["Hf", 0.107, 0.1159, 0.9133], ["O", 0.6294, 0.1075, 0.4568], ["Hf", 0.3782, 0.3581, 0.9101], ["O", 0.7521, 0.7313, 0.5693], ["O", 0.1915, 0.9819, 0.8201], ["Hf", 0.108, 0.8283, 0.8485], ["Hf", 0.4148, 0.8795, 0.665], ["O", 0.6077, 0.4858, 0.7995], ["Hf", 0.2226, 0.7509, 0.5743], ["O", 0.3995, 0.5048, 0.6585], ["O", 0.9368, 0.4455, 0.477], ["O", 0.5138, 0.7486, 0.8882], ["O", 0.9086, 0.0878, 0.922], ["O", 0.6656, 0.6807, 0.7251], ["O", 0.0639, 0.9541, 0.8909], ["Hf", 0.701, 0.4015, 0.8557], ["N", 0.2531, 0.8233, 0.6343], ["O", 0.2645, 0.9888, 0.9414], ["Hf", 0.767, 0.3379, 0.67], ["O", 0.7879, 0.4775, 0.5601], ["O", 0.1059, 0.4874, 0.6555], ["Hf", 0.3409, 0.1183, 0.8388], ["O", 0.361, 0.3834, 0.7607], ["N", 0.4182, 0.4027, 0.4776], ["N", 0.5852, 0.6127, 0.4743], ["O", 0.391, 0.717, 0.6976], ["O", 0.6239, 0.266, 0.6359], ["O", 0.7698, 0.2526, 0.5017], ["Hf", 0.8971, 0.8135, 0.5343], ["Hf", 0.7545, 0.5558, 0.7667], ["Si", 0.1947, 0.9944, 0.7681], ["O", 0.3557, 0.4031, 0.5697], ["O", 0.466, 0.2659, 0.954], ["N", 0.1219, 0.1425, 0.9785], ["O", 0.0904, 0.0355, 0.6323], ["Hf", 0.4681, 0.0328, 0.5456], ["O", 0.6324, 0.4854, 0.653], ["Hf", 0.7329, 0.8446, 0.6924], ["O", 0.1293, 0.6288, 0.9846], ["Hf", 0.152, 0.1426, 0.5294], ["O", 0.8019, 0.7514, 0.4867], ["N", 0.082, 0.7256, 0.6865], ["Si", 0.9478, 0.3512, 0.9089], ["Hf", 0.8196, 0.1012, 0.5407], ["O", 0.5624, 0.9435, 0.6986], ["O", 0.5568, 0.5469, 0.58], ["O", 0.9769, 0.8005, 0.9585], ["N", 0.2024, 0.5616, 0.7349], ["Hf", 0.8859, 0.9101, 0.9183], ["O", 0.7092, 0.2347, 0.8366], ["O", 0.9819, 0.1972, 0.5298], ["Hf", 0.0902, 0.6946, 0.7558], ["N", 0.532, 0.4511, 0.885], ["O", 0.2526, 0.7805, 0.8789], ["O", 0.2042, 0.3117, 0.7105], ["Hf", 0.594, 0.6115, 0.9108], ["O", 0.6268, 0.1204, 0.9855], ["Si", 0.2172, 0.4146, 0.7475], ["Hf", 0.4423, 0.4216, 0.8158], ["N", 0.0079, 0.2418, 0.8738], ["O", 0.8627, 0.4615, 0.6406], ["N", 0.2986, 0.0298, 0.6839], ["O", 0.3804, 0.2406, 0.6439], ["N", 0.1141, 0.6206, 0.462], ["O", 0.2287, 0.5953, 0.6023], ["Hf", 0.4858, 0.3937, 0.6201], ["O", 0.6497, 0.0426, 0.5534]]}, "structure_after_r2scan": {"lattice_angstrom": [[11.106, 0.0, 0.0], [0.0, 11.106, 0.0], [0.0, 0.0, 31.325]], "sites_fractional": [["Si", 0.0007, 0.0106, 0.4517], ["Ge", 0.291, 0.3058, 0.4451], ["Si", 0.0187, 0.5234, 0.4392], ["Ge", 0.211, 0.7166, 0.4336], ["Si", 0.5178, 0.0247, 0.4412], ["Ge", 0.7299, 0.2343, 0.4448], ["Si", 0.5065, 0.5046, 0.4461], ["Ge", 0.711, 0.7107, 0.4439], ["Si", 0.1298, 0.385, 0.399], ["Ge", 0.3782, 0.1382, 0.4007], ["Si", 0.1054, 0.8795, 0.4018], ["Ge", 0.3824, 0.6221, 0.3989], ["Si", 0.621, 0.379, 0.4006], ["Ge", 0.8843, 0.1303, 0.4026], ["Si", 0.6173, 0.8719, 0.4017], ["Ge", 0.8681, 0.6207, 0.3977], ["Si", 0.008, 0.2522, 0.356], ["Ge", 0.2436, 0.0034, 0.3578], ["Si", 0.9955, 0.7491, 0.3549], ["Ge", 0.2498, 0.5032, 0.3529], ["Si", 0.5037, 0.2526, 0.3544], ["Ge", 0.7499, 0.9989, 0.3575], ["Si", 0.5024, 0.7515, 0.3547], ["Ge", 0.7455, 0.4954, 0.3534], ["Si", 0.1223, 0.125, 0.3102], ["Ge", 0.3778, 0.375, 0.3102], ["Si", 0.1223, 0.625, 0.3102], ["Ge", 0.3778, 0.875, 0.3102], ["Si", 0.6223, 0.125, 0.3102], ["Ge", 0.8778, 0.375, 0.3102], ["Si", 0.6223, 0.625, 0.3102], ["Ge", 0.8778, 0.875, 0.3102], ["Si", 0.0027, 0.0, 0.2659], ["Ge", 0.2472, 0.25, 0.2659], ["Si", 0.0027, 0.5, 0.2659], ["Ge", 0.2472, 0.75, 0.2659], ["Si", 0.5027, 0.0, 0.2659], ["Ge", 0.7472, 0.25, 0.2659], ["Si", 0.5027, 0.5, 0.2659], ["Ge", 0.7472, 0.75, 0.2659], ["Si", 0.1223, 0.375, 0.2216], ["Ge", 0.3778, 0.125, 0.2216], ["Si", 0.1223, 0.875, 0.2216], ["Ge", 0.3778, 0.625, 0.2216], ["Si", 0.6223, 0.375, 0.2216], ["Ge", 0.8778, 0.125, 0.2216], ["Si", 0.6223, 0.875, 0.2216], ["Ge", 0.8778, 0.625, 0.2216], ["Si", 0.0027, 0.25, 0.1773], ["Ge", 0.2472, 0.0, 0.1773], ["Si", 0.0027, 0.75, 0.1773], ["Ge", 0.2472, 0.5, 0.1773], ["Si", 0.5027, 0.25, 0.1773], ["Ge", 0.7472, 0.0, 0.1773], ["Si", 0.5027, 0.75, 0.1773], ["Ge", 0.7472, 0.5, 0.1773], ["Si", 0.1223, 0.125, 0.133], ["Ge", 0.3778, 0.375, 0.133], ["Si", 0.1223, 0.625, 0.133], ["Ge", 0.3778, 0.875, 0.133], ["Si", 0.6223, 0.125, 0.133], ["Ge", 0.8778, 0.375, 0.133], ["Si", 0.6223, 0.625, 0.133], ["Ge", 0.8778, 0.875, 0.133], ["Si", 0.002, 0.0007, 0.0867], ["Ge", 0.2506, 0.2487, 0.0875], ["Si", 0.0011, 0.4999, 0.088], ["Ge", 0.2497, 0.7498, 0.0882], ["Si", 0.4985, 0.9997, 0.0892], ["Ge", 0.7508, 0.2474, 0.0872], ["Si", 0.5011, 0.4987, 0.0881], ["Ge", 0.7488, 0.7487, 0.0888], ["Si", 0.1229, 0.375, 0.0444], ["Ge", 0.3803, 0.1222, 0.0415], ["Si", 0.1274, 0.8757, 0.043], ["Ge", 0.3799, 0.6236, 0.0437], ["Si", 0.6161, 0.3659, 0.0431], ["Ge", 0.8805, 0.1258, 0.0395], ["Si", 0.6159, 0.8692, 0.0475], ["Ge", 0.8861, 0.6308, 0.0414], ["Si", 0.0244, 0.2417, 0.9985], ["Ge", 0.23, 0.0212, 0.9958], ["Si", 0.0357, 0.7333, 0.9979], ["Ge", 0.2356, 0.513, 0.999], ["Si", 0.5243, 0.2189, 0.9967], ["Ge", 0.7251, 0.0033, 0.0031], ["Si", 0.5149, 0.736, 0.0009], ["Ge", 0.7102, 0.5348, 0.0099], ["N", 0.2525, 0.272, 0.5016], ["O", 0.4571, 0.2496, 0.8298], ["Si", 0.3824, 0.3296, 0.5229], ["Hf", 0.1744, 0.418, 0.5978], ["O", 0.8136, 0.4408, 0.7105], ["O", 0.1844, 0.2329, 0.5911], ["O", 0.7731, 0.9192, 0.7503], ["O", 0.5206, 0.189, 0.7135], ["Hf", 0.3845, 0.8607, 0.9076], ["O", 0.3075, 0.0939, 0.7691], ["O", 0.9339, 0.6126, 0.742], ["O", 0.5471, 0.8469, 0.547], ["Hf", 0.1367, 0.3666, 0.8489], ["O", 0.8444, 0.4645, 0.8138], ["Hf", 0.8362, 0.8684, 0.8096], ["O", 0.1203, 0.0678, 0.4732], ["N", 0.8609, 0.9564, 0.578], ["O", 0.2929, 0.4599, 0.9489], ["O", 0.3521, 0.7056, 0.5316], ["O", 0.9781, 0.3241, 0.958], ["O", 0.7474, 0.9156, 0.9571], ["O", 0.8436, 0.2005, 0.6013], ["O", 0.2784, 0.0291, 0.5569], ["O", 0.063, 0.7768, 0.5495], ["O", 0.4278, 0.9968, 0.8697], ["Hf", 0.2374, 0.6258, 0.6686], ["N", 0.599, 0.762, 0.6403], ["Hf", 0.671, 0.8915, 0.592], ["O", 0.8947, 0.0698, 0.8006], ["O", 0.7906, 0.6953, 0.8037], ["O", 0.0039, 0.8496, 0.789], ["Hf", 0.9505, 0.5712, 0.6783], ["O", 0.0802, 0.6486, 0.8201], ["N", 0.6085, 0.6263, 0.977], ["O", 0.0544, 0.4424, 0.5569], ["O", 0.9306, 0.7768, 0.8682], ["N", 0.4681, 0.0025, 0.614], ["O", 0.7557, 0.5756, 0.8844], ["Hf", 0.2787, 0.0932, 0.6203], ["Hf", 0.9205, 0.5964, 0.8513], ["N", 0.9251, 0.9287, 0.6858], ["Hf", 0.3448, 0.1934, 0.7137], ["O", 0.8587, 0.1753, 0.6893], ["O", 0.7211, 0.9945, 0.6458], ["Hf", 0.9078, 0.0517, 0.7358], ["N", 0.25, 0.2206, 0.8809], ["O", 0.2078, 0.8576, 0.7442], ["N", 0.0155, 0.471, 0.8856], ["Hf", 0.7416, 0.5837, 0.6025], ["O", 0.7862, 0.961, 0.8632], ["Hf", 0.5468, 0.6247, 0.6773], ["O", 0.3036, 0.446, 0.8518], ["O", 0.4359, 0.8117, 0.9675], ["Hf", 0.5227, 0.6754, 0.5322], ["O", 0.1321, 0.3689, 0.7866], ["Hf", 0.1242, 0.9031, 0.6799], ["O", 0.4687, 0.2212, 0.541], ["O", 0.8053, 0.3301, 0.901], ["Hf", 0.9081, 0.049, 0.6342], ["Hf", 0.9077, 0.3827, 0.5277], ["O", 0.4456, 0.9849, 0.4838], ["O", 0.83, 0.6857, 0.6546], ["Hf", 0.5652, 0.1036, 0.6607], ["O", 0.0902, 0.0496, 0.7378], ["Hf", 0.8465, 0.1389, 0.858], ["O", 0.9113, 0.9802, 0.4936], ["Hf", 0.1081, 0.1112, 0.913], ["O", 0.6289, 0.1115, 0.4565], ["Hf", 0.3785, 0.3574, 0.9085], ["O", 0.7603, 0.7409, 0.5691], ["O", 0.1948, 0.9765, 0.8192], ["Hf", 0.1095, 0.825, 0.8481], ["Hf", 0.4172, 0.8767, 0.664], ["O", 0.6145, 0.4714, 0.7939], ["Hf", 0.2245, 0.7523, 0.573], ["O", 0.4054, 0.497, 0.6559], ["O", 0.9388, 0.4422, 0.4717], ["O", 0.5149, 0.7438, 0.8877], ["O", 0.9112, 0.084, 0.922], ["O", 0.6663, 0.6739, 0.7226], ["O", 0.0639, 0.95, 0.8902], ["Hf", 0.7043, 0.3979, 0.8522], ["N", 0.2522, 0.8223, 0.6332], ["O", 0.2642, 0.9846, 0.941], ["Hf", 0.7846, 0.3306, 0.6591], ["O", 0.7904, 0.4913, 0.5523], ["O", 0.1053, 0.4838, 0.6531], ["Hf", 0.3436, 0.1147, 0.8377], ["O", 0.3592, 0.3744, 0.7594], ["N", 0.4191, 0.4055, 0.4757], ["N", 0.5868, 0.6172, 0.4723], ["O", 0.3945, 0.71, 0.6934], ["O", 0.6277, 0.2624, 0.6346], ["O", 0.7739, 0.2562, 0.5005], ["Hf", 0.9001, 0.8233, 0.5329], ["Hf", 0.7635, 0.5523, 0.7629], ["Si", 0.1977, 0.9911, 0.7671], ["O", 0.3581, 0.4053, 0.5682], ["O", 0.4652, 0.2671, 0.9532], ["N", 0.1229, 0.1402, 0.9782], ["O", 0.0931, 0.0344, 0.6323], ["Hf", 0.4714, 0.0365, 0.544], ["O", 0.6419, 0.4815, 0.6488], ["Hf", 0.734, 0.8422, 0.6916], ["O", 0.1301, 0.6292, 0.9837], ["Hf", 0.1535, 0.1476, 0.5294], ["O", 0.8044, 0.7577, 0.486], ["N", 0.0824, 0.7186, 0.6863], ["Si", 0.9491, 0.347, 0.9072], ["Hf", 0.8213, 0.1135, 0.5432], ["O", 0.5648, 0.9402, 0.6977], ["O", 0.5608, 0.5509, 0.5773], ["O", 0.9767, 0.7994, 0.9581], ["N", 0.2043, 0.5556, 0.7331], ["Hf", 0.8851, 0.9073, 0.9176], ["O", 0.7132, 0.2306, 0.8341], ["O", 0.983, 0.2057, 0.5329], ["Hf", 0.0948, 0.6909, 0.7544], ["N", 0.534, 0.4484, 0.8815], ["O", 0.2547, 0.7785, 0.8782], ["O", 0.2039, 0.3067, 0.7083], ["Hf", 0.5961, 0.6069, 0.9093], ["O", 0.627, 0.122, 0.9847], ["Si", 0.2165, 0.4086, 0.7456], ["Hf", 0.4464, 0.4158, 0.8134], ["N", 0.0102, 0.2369, 0.8729], ["O", 0.8726, 0.4601, 0.6296], ["N", 0.3042, 0.0273, 0.6831], ["O", 0.3899, 0.2338, 0.6432], ["N", 0.1114, 0.6241, 0.4609], ["O", 0.2309, 0.5966, 0.6007], ["Hf", 0.4912, 0.3909, 0.6173], ["O", 0.6517, 0.0534, 0.5542]]}, "definitions": "The barrier for holes is the channel's valence edge less the insulator's, and that for electrons is the insulator's conduction edge less the channel's. By our own rule, the glass's valence edge passes over one filled level for every 20 anions, which in oxides usually puts it 0.2 to 0.7 eV under the highest, and with nitrogen can put it further. Its conduction edge passes over up to as many empty levels that are spread over fewer than ten atoms.", "run_times": ["r²SCAN and HSE06 on the channel's crystal in our DFT code (8 atoms): 40 s on 16 vCPUs (AMD EPYC).", "melt, quench and vibrations of the glass with PET-MAD, 6 runs (107 atoms): 871 to 2,624 s each on 4 vCPUs (AMD EPYC, Intel Xeon).", "r²SCAN relaxation of the glass in our DFT code, 6 runs (107 atoms): 244 to 1,054 s each on 16 vCPUs (AMD EPYC, Intel Xeon).", "levels of the glass in our DFT code, once with HSE06 and twice with dielectric-dependent PBE0, 6 runs (107 atoms): 476 to 722 s each on 16 vCPUs (AMD EPYC, Intel Xeon).", "melt and quench of the insulator on the channel with PET-MAD, 10 runs (221 atoms): 523 to 1,622 s each on 16 vCPUs (AMD EPYC, Intel Xeon).", "r²SCAN relaxation of the stack in our DFT code, 10 runs (221 atoms): 189 to 489 s each on 16 vCPUs (AMD EPYC)."]}